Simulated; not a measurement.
{"formula": "CaBe2Ge2", "space_group": "P4/nmm", "property": "electric field gradients and quadrupole couplings", "method": {"name": "r²SCAN", "program": "dft", "known_error": "In our tests on 74 crystals, 83 quadrupole couplings of various elements lay typically 10% from the measured ones, and within 25% four times in five, though small ones can be far off."}, "notes": ["The gradients are for atoms at rest. Vzz is the tensor's principal value of largest size. A coupling is the size of eQVzz/h, for the isotope's tabulated quadrupole moment Q (Stone, IAEA, INDC(NDS)-0833, 2021). A site's number counts its element's sites in the structure's order."], "caution": "Some of these results are doubtful; see the notes after them.", "structure": {"origin_choice": 2, "cell": {"a": 4.01, "c": 9.846}, "sites": [["Ca", "2c", 0.25, 0.25, 0.2453], ["Be", "2a", 0.75, 0.25, 0], ["Be", "2c", 0.25, 0.25, 0.6352], ["Ge", "2b", 0.75, 0.25, 0.5], ["Ge", "2c", 0.25, 0.25, 0.8677]], "relaxed_in": "r²SCAN", "starting_structure": "a measured one from the Crystallography Open Database"}, "values": {"sites": {"Ca": {"Vzz_1e21_V_per_m2": 1.34, "asymmetry": 0.0, "isotope": "43Ca", "quadrupole_coupling_size_MHz": 1.32, "highest_NQR_line_MHz": 0.283}, "Be1": {"Vzz_1e21_V_per_m2": -0.2, "asymmetry": 0.0, "Vzz_axis": "along c", "isotope": "9Be", "quadrupole_coupling_size_MHz": 0.253, "highest_NQR_line_MHz": 0.127}, "Be2": {"Vzz_1e21_V_per_m2": -0.21, "asymmetry": 0.0, "Vzz_axis": "along c (towards a neighbouring Ge)", "isotope": "9Be", "quadrupole_coupling_size_MHz": 0.27, "highest_NQR_line_MHz": 0.135}, "Ge1": {"Vzz_1e21_V_per_m2": -13.2, "asymmetry": 0.0, "isotope": "73Ge", "quadrupole_coupling_size_MHz": 62.7, "highest_NQR_line_MHz": 10.5}, "Ge2": {"Vzz_1e21_V_per_m2": -0.79, "asymmetry": 0.0, "isotope": "73Ge", "quadrupole_coupling_size_MHz": 3.73, "highest_NQR_line_MHz": 0.621}}}, "ground_state": {"method": "r²SCAN", "program": "dft", "energy_above_hull_meV_per_atom": 28, "magnetic_order": "none"}, "notes_on_the_results": {"notes": ["At Ca, Ge1 and Ge2, a coarser mesh of k-points may change the gradient by up to a quarter, or by 0.04 × 10²¹ V/m² where it is small."]}, "run_times": {"this_property": ["r²SCAN single point with electric field gradients (10 atoms, 2,400 k-points): 10 s on 16 vCPUs (AMD EPYC).", "r²SCAN single point with electric field gradients (10 atoms, 1,152 k-points): 32 s on 4 vCPUs (AMD EPYC).", "Together these used 4.8 vCPU-minutes."]}}